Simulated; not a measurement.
{"formula": "BaAg2OsBr8", "space_group": "P-1", "property": "refractive index and optical absorption", "method": {"name": "r²SCAN+rVV10 by independent particles, moved to HSE06's gap, without excitons, local fields, phonons or spin–orbit coupling", "program": "dft", "known_error": "We have no test on magnets, and in our tests on 54 other crystals with direct gaps over 1.2 eV, it missed the refractive index measured below the gap by 3% on average."}, "notes": ["Spin–orbit coupling, which is left out, may change the gap and this spectrum.", "The onsets share the error of HSE06's gap. In our one test on a magnet of a 4d or 5d metal HSE06's gap was about 2 eV wider than the measured one, and in 44 magnetic insulators of 3d metals it missed by 0.7 eV on average.", "The remaining notes are on the crystal's structure and ground state.", "Without a U, the gap in r²SCAN+rVV10 of a compound with moments on an open d shell can be several times too narrow.", "The magnetic orders were compared without spin–orbit coupling, which is strong on Os, and can change which is lowest.", "r²SCAN+rVV10 can choose the wrong magnetic order, or give one to a crystal that really has none."], "caution": "Some of these results are doubtful; see the notes after them.", "structure": {"cell": {"a": 6.193, "b": 6.652, "c": 8.912, "alpha": 90.05, "beta": 90.6, "gamma": 110.29}, "sites": [["Ag", "2i", 0.0123, 0.5108, 0.2307], ["Ba", "1a", 0, 0, 0], ["Os", "1b", 0, 0, 0.5], ["Br", "2i", 0.2277, 0.7642, 0.4978], ["Br", "2i", 0.2576, 0.2341, 0.3061], ["Br", "2i", 0.2612, 0.2319, 0.6979], ["Br", "2i", 0.3052, 0.6939, 0.994]], "relaxed_in": "r²SCAN+rVV10", "starting_structure": "a calculated one from the Alexandria database"}, "values": {"refractive_index_at_long_wavelengths": 2.36, "electronic_permittivity": 5.58, "refractive_index_at_589_nm": 2.16, "refractive_index_at_589_nm_by_polarisation": {"at 20° from b": 2.18, "nearly perpendicular to the bc plane": 1.99, "at 20° from c": 2.36}, "birefringence_at_long_wavelengths": 0.232, "birefringence_at_589_nm": 0.365, "abbe_number": null, "onset_of_direct_absorption_at_1_per_μm_eV": 1.4, "onset_above_band_gap_eV": 0.07, "onset_of_direct_absorption_at_10_per_μm_eV": 1.78, "direct_absorption_at_589_nm_per_μm": 20, "efficiency_of_an_ideal_solar_cell_0.5_μm_thick_by_direct_absorption_percent": 30.9}, "ground_state": {"method": "r²SCAN+rVV10", "program": "dft", "energy_above_hull_meV_per_atom": 50, "magnetic_order": "antiferromagnetic"}, "notes_on_the_results": {"notes": ["Every transition is moved up by 0.99 eV, which makes the least direct gap 1.38 eV, as in HSE06. The band gap in HSE06 is 1.33 eV, and without phonons nothing is absorbed between the two.", "The transition across r²SCAN+rVV10's least direct gap is forbidden or nearly so: its Kane energy 2|p|²/m is under 0.01 eV. No transition at that point up to 3.0 eV higher has a mean Kane energy of 1 eV.", "The polarisations' onsets lie close together: their spread, from where one reaches 1 per μm to where all do, is 0.08 eV.", "Up to 8 eV, the mean ε₂, smoothed by 0.1 eV, has peaks of 4.8 at 1.9 eV, 1.5 at 3.2 eV, 4.1 at 5.6 eV and 4.9 at 7.5 eV.", "Light of 589 nm lies above the direct gap, so the index there is the real part of a complex one, which we haven't tested and which can change fast with the wavelength. The mean index doesn't rise from 656 nm to 486, where it is 2.70 and 1.97, so it has no Abbe number.", "Sunlight (AM1.5G) offers 35.2 mA/cm² above the band gap of 1.33 eV, of which a film 500 nm thick on a mirror, with no reflection at its front, absorbs 32.5 by direct transitions. With only the radiative loss of a perfect absorber with that gap, a film's efficiency would be 30.9%. That is as uncertain as the absorption near the edge.", "The shift exceeds the gap that it corrects, so the strength of the absorption near the edge is uncertain. Where that absorption is strong, the index is uncertain too, even at long wavelengths. In a magnet one shift for all transitions is crude, and those within an ion's own shell, which colour many such crystals, are missing. Local fields would lower the index and the absorption most for light polarised perpendicular to its layers. In our tests on four layered semiconductors, that index less the one within the layers was 0.2 to 0.6 too high, so a large birefringence may be half the real one, and a small one many times too small or of the wrong sign. If p, d or f levels of Os form a band edge, spin–orbit coupling mixes them, which can brighten a weak or forbidden transition, though not one that parity forbids."]}, "run_times": {"this_property": ["HSE06 single point with band energies (24 atoms, 12 k-points, bands at 8 k-points, spin-polarised): 1.9 min on 32 vCPUs (Intel Xeon).", "r²SCAN+rVV10 single point with independent-particle optics (24 atoms, 60 k-points, 262 bands, k·p interpolation between the k-points, spin-polarised): 2.0 min on 16 vCPUs (AMD EPYC).", "r²SCAN+rVV10 single point with independent-particle optics (24 atoms, 60 k-points, 1 k-point for the optics, 51 empty bands, spin-polarised): 87 s on 16 vCPUs (Intel Xeon).", "Together these used 1.9 vCPU-hours."]}}